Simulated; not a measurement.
{"formula": "FeAl2TeO8", "space_group": "Cmmm", "property": "band gap and magnetic moments under pressure", "method": {"name": "r²SCAN+U (U = 2.5 eV on Fe), from cells of slightly less and more volume with the shape and atoms relaxed, at 0 K", "program": "dft", "known_error": "In our tests of r²SCAN on nine mostly stiff crystals without moments, the gap's dE/d ln V was on average 1.0 eV from the measured one and its dE/dP 7 meV per GPa, though a soft crystal's error per GPa can be many times that, and those tests say nothing of a magnet's slopes."}, "notes": ["The slopes leave out spin–orbit coupling, which can change them.", "The remaining notes are on the crystal's structure and ground state.", "In our tests on oxides, the gap in r²SCAN with a U missed measured ones by 0.5 eV on average, and was about as often too wide as too narrow.", "r²SCAN+U can choose the wrong magnetic order, or give one to a crystal that really has none."], "structure": {"cell": {"a": 6.142, "b": 6.376, "c": 5.813}, "sites": [["Fe", "2a", 0, 0, 0], ["Al", "4l", 0, 0.5, 0.2406], ["Te", "2d", 0, 0, 0.5], ["O", "4g", 0.3005, 0, 0], ["O", "4h", 0.3105, 0, 0.5], ["O", "8n", 0, 0.1952, 0.2476]], "relaxed_in": "r²SCAN+U (U = 2.5 eV on Fe)", "starting_structure": "a calculated one from the Alexandria database"}, "values": {"gap_slope_with_pressure_meV_per_GPa": 18.4, "gap_slope_with_log_volume_eV": -4.02, "least_direct_gap_slope_with_log_volume_eV": -4.09, "log_moment_slope_with_log_volume": 0.65, "hydrostatic_bulk_modulus_GPa": 218}, "ground_state": {"method": "r²SCAN+U", "program": "dft", "energy_above_hull_meV_per_atom": 90, "band_gap_eV": 1.61, "band_gap_with_spin_orbit_eV": 1.61, "magnetic_order": "antiferromagnetic"}, "notes_on_the_results": {"notes": ["With 2% less and more volume (steps of 0.02 in ln V), and the shape and atoms relaxed, in the same magnetic order, the pressure changes by +4.61 and −4.11 GPa, which is a bulk modulus of 218 GPa. Each 1% of volume changes a by 0.29%, b by 0.51% and c by 0.20%.", "The r²SCAN+U gap changes by +83 meV when squeezed and by −78 meV when stretched, so dE/d ln V is −4.02 eV and dE/dP is 18.4 meV per GPa.", "The least direct gap changes by +84 meV when squeezed and by −79 meV when stretched, so its dE/d ln V is −4.09 eV and its dE/dP is 18.8 meV per GPa.", "The integral of the spin density's size, which is 0.20 μB per atom, changes by −1.24% when squeezed and by +1.37% when stretched, so d ln m/d ln V is 0.65."]}, "run_times": {"this_property": ["r²SCAN+U relaxation in a fixed cell, 7 runs (24 atoms, 175 k-points, spin-polarised): from 17 s (1 step) to 32 s (4 steps) on 16 vCPUs (AMD EPYC), summing to 3.1 min.", "r²SCAN+U single point with band energies, 3 runs (24 atoms, 175 k-points, bands at 54 k-points, spin-polarised): 20 to 21 s each on 16 vCPUs (AMD EPYC), summing to 61 s.", "Together these used 66 vCPU-minutes."]}}